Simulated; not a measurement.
{"material": "amorphous SiO₂/largely crystalline HfO₂ with an oxide layer of Be, at 3.6×10¹⁴ cations/cm²", "family": "thinner and thicker dipole layers between amorphous silica and largely crystalline hafnia", "design": {"dopant": "Be", "codopant": null, "share": 50, "cations": 4}, "added_cations_1e14_per_cm2": {"Be": 3.63}, "method": "Learned potentials made this structure. NEP89 quenched the two films, and PET-MAD relaxed them, and then, with every mass set to 25 u, melted the middle of the stack at 5000 K, held it at 3200 K for 4.5 ps, cooled it to 1400 K in 9 ps and then to 100 K, and relaxed it. r²SCAN at 500 eV (PAW, Γ point, dipole correction) then relaxed it for up to 12 steps, towards 0.12 eV/Å. Atoms tagged 0 stayed where the potentials put them, and those tagged 2 moved as one body. The undoped stacks' and crystalline oxides' values were calculated beforehand in the DFT code, with the same PAW files. A threshold shift is the vacuum step of a blank, which is the same stack with a layer of HfO₂, less this stack's. The blank's layer has as many cations as this one. What HSE06 adds to the blank is taken from a blank with eight. No cell was tested for whether bonds still join the silica to the hafnia.", "check_against_measurements": "At this dose the method failed its check. With La, Al and Y, mean shifts from the blank were 0.165 V off, where predicting no shift gives 0.166, though the three came out in the measured order. From the stack with no layer, which wasn't the check's zero, they were 0.05 V off. The measured values were interpolated or scaled from other doses, and the other elements and quantities are unchecked at this one. No measured shift was compared for Be.", "limits": "There is no silicon channel, gate metal or fixed charge, and the layer was put at the interface by hand. The potentials have no explicit long-range electrostatics. PET-MAD's energies favour large dipoles more than r²SCAN's do, so it probably exaggerates differences between layers. The slab's free faces can set its gap. The melt's height is fixed by an assumed volume for each oxide, which the added thickness mostly repeats.", "note": "This is one small glass. Its step scatters from glass to glass by 0.6 to 1.2 V, depending on the layer, so only the mean of many is a prediction. A state's shares are as the DFT code divides it among the atoms, and another division would give other shares.", "zero_of_the_shifts": "The blank only adds HfO₂ to HfO₂, which should shift nothing, yet its vacuum step lies 0.21 ± 0.05 V from that of the stack with no layer, for an unknown cause. So the zero of these shifts is unsure by about that much, and those from the blank were mostly more negative than the measured ones.", "threshold_shift_of_all_cells_V": {"mean": 0.007, "standard_error": 0.064, "cells": 128, "mean_from_the_stack_with_no_layer": 0.22}, "r2SCAN": {"vacuum_step_hafnia_less_silica_eV": -0.903, "slab_gap_eV": 4.497, "highest_filled_state_shares": {"O": 0.95, "Si": 0.0, "Hf": 0.04, "Be": 0.0}, "lowest_empty_state_shares": {"O": 0.35, "Si": 0.01, "Hf": 0.64, "Be": 0.01}, "threshold_shift_V": -0.982, "largest_force_left_eV_per_angstrom": 0.067, "dopants": {"Be": {"effective_coordination_number": 3.51, "oxygen_bond_angstrom": 1.633, "share_of_its_oxygens_on_Si": 0.42, "share_of_its_oxygens_on_Hf": 0.83}}, "Si_O_Si_bridges": 43, "oxygens_on_one_Si": 10, "O_O_bonds": 0}, "structure_from_the_learned_potentials": {"cell_angstrom": [10.5, 10.5, 28.0], "elements": "O O Si O Si Si Si O O O O Si O O O O O O O Si O Si O Si O Si Si O O Si O Si O O O O O Si O O Si O Si Si O O Si O O O O Si Si O O O Si O Si O O O O O O O O Si O Si Si O Hf O O Hf O Hf O O Hf O Hf O O O O O Hf Hf O O Hf O O O O Hf O O Hf O O O O O O O Hf Hf O O O O Hf O Hf O Hf Hf O O Hf Hf Hf O O Hf O O Hf O Hf O O O O Hf O Hf O O O O Be O O Be Be Be O O", "tags": "01110001101101101001010101101101101111000100010111111011000110001001110122111111122221211221121121211211112212212122222112221121222221112211212111111111", "positions_angstrom": [[1.367, 3.552, 9.405], [1.176, 3.841, 11.903], [6.808, 4.992, 9.938], [5.646, 2.201, 11.637], [2.68, 0.043, 7.61], [1.785, 3.06, 7.908], [7.221, 2.867, 6.293], [2.242, 6.811, 15.162], [8.774, 8.758, 11.109], [1.906, 1.447, 7.842], [6.195, 9.115, 11.658], [4.667, 9.288, 12.167], [5.672, 4.278, 8.997], [9.904, 8.237, 14.134], [4.299, 6.271, 13.255], [3.459, 10.0, 8.956], [6.894, 0.092, 14.303], [0.466, 3.497, 6.983], [2.461, 7.602, 8.935], [0.273, 2.607, 15.638], [6.526, 1.433, 5.892], [9.76, 6.882, 13.171], [8.234, 2.994, 7.646], [7.504, 9.715, 10.952], [9.153, 5.465, 6.916], [4.755, 5.417, 11.957], [8.001, 0.858, 13.398], [6.089, 9.77, 7.126], [7.932, 0.526, 11.801], [5.384, 10.235, 14.918], [8.081, 5.749, 9.234], [10.387, 8.786, 11.151], [3.154, 2.298, 10.612], [5.876, 3.805, 6.506], [1.38, 9.657, 14.906], [0.015, 7.255, 11.746], [5.849, 5.966, 10.877], [2.301, 3.671, 10.757], [10.291, 7.312, 8.229], [7.688, 7.738, 7.704], [4.943, 3.433, 7.817], [9.445, 0.36, 14.04], [8.811, 6.591, 8.036], [9.366, 3.856, 6.763], [3.839, 0.305, 6.462], [3.805, 8.338, 11.13], [5.399, 0.698, 6.858], [3.48, 4.797, 11.132], [10.489, 3.033, 14.111], [3.476, 2.568, 13.102], [3.245, 6.112, 17.477], [0.874, 4.217, 13.428], [6.739, 3.224, 12.244], [5.242, 8.067, 8.916], [7.481, 3.919, 10.982], [2.178, 4.411, 14.38], [3.756, 8.474, 9.487], [8.5, 3.417, 5.374], [6.584, 8.789, 8.294], [4.021, 0.223, 11.879], [0.104, 5.596, 13.612], [1.533, 9.385, 7.313], [3.312, 3.668, 7.606], [7.314, 9.8, 9.342], [5.342, 9.586, 16.39], [0.505, 9.265, 9.706], [5.182, 1.82, 8.049], [0.114, 9.694, 13.888], [7.688, 2.478, 13.342], [4.085, 1.808, 11.844], [1.046, 8.33, 8.492], [0.519, 9.755, 12.302], [8.476, 9.629, 21.092], [4.978, 0.565, 22.619], [5.826, 4.442, 12.929], [1.741, 0.004, 17.217], [1.742, 9.444, 18.969], [5.072, 5.111, 17.144], [8.184, 6.981, 18.056], [4.914, 9.411, 18.907], [10.177, 3.019, 18.509], [10.223, 5.497, 20.81], [1.471, 4.378, 21.096], [3.226, 0.241, 20.807], [3.224, 5.489, 20.801], [4.688, 9.192, 13.804], [10.226, 0.246, 20.799], [8.506, 4.111, 18.969], [1.394, 5.755, 16.798], [6.726, 6.965, 22.192], [1.474, 0.563, 22.62], [8.27, 6.555, 13.705], [3.507, 2.776, 15.076], [1.471, 3.006, 22.57], [2.807, 8.812, 16.757], [9.63, 1.782, 16.424], [4.97, 3.007, 22.574], [8.219, 7.094, 15.731], [3.223, 2.963, 20.614], [6.505, 0.902, 17.742], [6.904, 2.795, 18.534], [8.473, 5.817, 22.626], [4.644, 1.172, 15.03], [1.447, 4.126, 18.972], [10.126, 6.798, 16.501], [1.219, 1.62, 18.411], [10.224, 8.22, 20.613], [6.724, 8.218, 20.609], [6.647, 8.327, 18.303], [10.225, 6.967, 22.198], [4.975, 5.816, 22.615], [0.315, 3.944, 16.619], [10.226, 2.97, 20.612], [8.695, 1.608, 18.762], [3.226, 6.962, 22.189], [3.225, 8.215, 20.605], [10.226, 1.714, 22.194], [6.726, 0.246, 20.802], [6.726, 1.712, 22.197], [3.005, 2.684, 18.587], [1.71, 1.813, 15.687], [8.476, 0.564, 22.62], [1.475, 9.629, 21.091], [3.225, 1.712, 22.198], [9.978, 7.974, 18.351], [4.963, 3.844, 18.952], [8.474, 8.259, 22.565], [3.251, 7.874, 18.5], [4.974, 8.257, 22.563], [8.477, 3.005, 22.568], [4.974, 4.374, 21.095], [6.726, 5.493, 20.804], [8.475, 4.381, 21.097], [4.452, 4.76, 15.15], [7.777, 8.9, 16.452], [5.33, 6.864, 18.308], [1.477, 8.257, 22.564], [4.976, 9.628, 21.091], [3.632, 0.941, 17.722], [8.498, 0.249, 17.309], [1.477, 5.816, 22.621], [10.297, 9.676, 17.231], [6.72, 2.967, 20.616], [6.553, 3.781, 16.919], [5.026, 0.092, 17.639], [6.395, 6.215, 15.615], [1.222, 6.952, 18.466], [5.567, 5.54, 14.388], [2.219, 8.344, 15.393], [3.202, 5.735, 14.426], [8.39, 9.431, 18.957], [3.34, 3.671, 16.936]]}, "structure_after_r2SCAN": {"cell_angstrom": [10.5, 10.5, 28.0], "elements": "O O Si O Si Si Si O O O O Si O O O O O O O Si O Si O Si O Si Si O O Si O Si O O O O O Si O O Si O Si Si O O Si O O O O Si Si O O O Si O Si O O O O O O O O Si O Si Si O Hf O O Hf O Hf O O Hf O Hf O O O O O Hf Hf O O Hf O O O O Hf O O Hf O O O O O O O Hf Hf O O O O Hf O Hf O Hf Hf O O Hf Hf Hf O O Hf O O Hf O Hf O O O O Hf O Hf O O O O Be O O Be Be Be O O", "tags": "01110001101101101001010101101101101111000100010111111011000110001001110122111111122221211221121121211211112212212122222112221121222221112211212111111111", "positions_angstrom": [[1.367, 3.552, 9.405], [1.206, 3.775, 11.843], [6.823, 4.981, 9.929], [5.696, 2.161, 11.52], [2.68, 0.043, 7.61], [1.785, 3.06, 7.908], [7.221, 2.867, 6.293], [2.206, 6.743, 14.991], [8.761, 8.681, 11.067], [1.906, 1.447, 7.842], [6.2, 9.056, 11.631], [4.673, 9.245, 12.126], [5.672, 4.278, 8.997], [9.867, 8.152, 14.029], [4.292, 6.226, 13.173], [3.459, 10.0, 8.956], [6.853, 0.062, 14.24], [0.466, 3.497, 6.983], [2.461, 7.602, 8.935], [0.225, 2.51, 15.483], [6.526, 1.433, 5.892], [9.726, 6.811, 13.046], [8.234, 2.994, 7.646], [7.509, 9.665, 10.94], [9.153, 5.465, 6.916], [4.762, 5.38, 11.887], [7.982, 0.814, 13.359], [6.089, 9.77, 7.126], [7.953, 0.473, 11.769], [5.358, 10.148, 14.845], [8.081, 5.749, 9.234], [10.373, 8.745, 11.116], [3.205, 2.271, 10.503], [5.876, 3.805, 6.506], [1.356, 9.574, 14.811], [0.035, 7.202, 11.656], [5.87, 5.966, 10.848], [2.342, 3.632, 10.718], [10.291, 7.312, 8.229], [7.688, 7.738, 7.704], [4.943, 3.433, 7.817], [9.401, 0.274, 14.02], [8.811, 6.591, 8.036], [9.366, 3.856, 6.763], [3.839, 0.305, 6.462], [3.788, 8.304, 11.114], [5.399, 0.698, 6.858], [3.499, 4.778, 11.04], [10.427, 2.946, 13.961], [3.531, 2.574, 12.975], [3.209, 6.006, 17.282], [0.828, 4.146, 13.342], [6.754, 3.184, 12.182], [5.242, 8.067, 8.916], [7.52, 3.902, 10.946], [2.114, 4.334, 14.316], [3.756, 8.474, 9.487], [8.5, 3.417, 5.374], [6.584, 8.789, 8.294], [4.068, 0.193, 11.816], [0.042, 5.513, 13.501], [1.533, 9.385, 7.313], [3.312, 3.668, 7.606], [7.314, 9.8, 9.342], [5.332, 9.454, 16.292], [0.505, 9.265, 9.706], [5.182, 1.82, 8.049], [0.069, 9.618, 13.831], [7.672, 2.433, 13.297], [4.136, 1.777, 11.736], [1.046, 8.33, 8.492], [0.48, 9.724, 12.257], [8.429, 9.501, 20.906], [4.931, 0.437, 22.433], [5.819, 4.388, 12.846], [1.702, -0.111, 17.048], [1.674, 9.317, 18.785], [5.036, 5.01, 17.002], [8.132, 6.884, 17.848], [4.868, 9.309, 18.75], [10.121, 2.902, 18.33], [10.176, 5.369, 20.624], [1.424, 4.25, 20.91], [3.179, 0.113, 20.621], [3.177, 5.36, 20.615], [4.667, 9.106, 13.744], [10.179, 0.118, 20.613], [8.451, 3.988, 18.768], [1.357, 5.643, 16.623], [6.678, 6.836, 22.006], [1.426, 0.435, 22.434], [8.221, 6.49, 13.519], [3.472, 2.684, 14.958], [1.424, 2.877, 22.384], [2.81, 8.714, 16.6], [9.582, 1.698, 16.275], [4.923, 2.879, 22.388], [8.186, 6.993, 15.578], [3.176, 2.835, 20.428], [6.46, 0.777, 17.58], [6.852, 2.671, 18.347], [8.425, 5.689, 22.44], [4.572, 1.056, 14.927], [1.396, 4.009, 18.789], [10.103, 6.696, 16.336], [1.171, 1.507, 18.216], [10.177, 8.092, 20.427], [6.677, 8.09, 20.423], [6.584, 8.23, 18.103], [10.178, 6.839, 22.012], [4.928, 5.687, 22.429], [0.271, 3.844, 16.453], [10.179, 2.842, 20.426], [8.65, 1.481, 18.588], [3.178, 6.834, 22.003], [3.178, 8.086, 20.419], [10.179, 1.585, 22.008], [6.679, 0.118, 20.616], [6.678, 1.583, 22.011], [2.945, 2.561, 18.422], [1.662, 1.721, 15.503], [8.429, 0.435, 22.434], [1.428, 9.5, 20.905], [3.178, 1.584, 22.012], [9.946, 7.869, 18.173], [4.928, 3.733, 18.776], [8.427, 8.131, 22.379], [3.2, 7.746, 18.332], [4.927, 8.128, 22.377], [8.43, 2.877, 22.382], [4.927, 4.246, 20.909], [6.678, 5.365, 20.618], [8.428, 4.252, 20.911], [4.403, 4.68, 15.011], [7.756, 8.798, 16.245], [5.279, 6.76, 18.162], [1.43, 8.129, 22.378], [4.929, 9.5, 20.905], [3.591, 0.824, 17.57], [8.465, 0.134, 17.133], [1.43, 5.688, 22.435], [10.255, 9.571, 17.049], [6.673, 2.838, 20.43], [6.473, 3.629, 16.717], [4.982, -0.022, 17.519], [6.356, 6.125, 15.49], [1.191, 6.837, 18.288], [5.528, 5.474, 14.281], [2.219, 8.257, 15.25], [3.172, 5.666, 14.314], [8.346, 9.304, 18.768], [3.301, 3.563, 16.791]]}, "run_times": ["melt and quench of 2 cells with the learned potential PET-MAD, 64 runs (152 atoms): 2,042 to 4,110 s each on 4 vCPUs (AMD EPYC, Intel Xeon).", "r²SCAN relaxation, 128 runs (152 atoms): 95 to 919 s each on 16 vCPUs (AMD EPYC, Intel Xeon).", "HSE06 single point, 4 runs (152 atoms): 384 to 696 s each on 16 vCPUs (AMD EPYC, Intel Xeon)."]}